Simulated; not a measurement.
{"formula": "PtS2", "space_group": "P-3m1", "property": "the electronic and static permittivities, Born charges and optical vibrations at Γ", "method": {"name": "the dielectric response, starting from the crystal as relaxed in PBE0", "program": "our DFT code", "run_in": "PBE0", "as_run": ["Our DFT code calculated the response to a field and the vibrations at Γ by perturbation theory in PBE0, for the relaxed crystal."], "by_quantity": ["birefringence: PBE0, of the electrons alone, at long wavelengths; in size", "refractive index: PBE0, of the electrons alone, at long wavelengths"], "in_general": "Perturbation theory gives the electronic permittivity and, except in most magnets, the Born charges. Where it can't take the ground state's functional, another stands in. Harmonic vibrations give the ions' part. Against measurements, r²SCAN's electronic permittivity was typically 5% off (HSE06's 2%), at worst 31% high or 66% low, and the top frequency 3%. Across 120 crystals, r²SCAN's static permittivity was typically 4% off below 20, and 21% above. Our DFT code gives the electrons' response and force constants. A repeat uses VASP. Our own scripts take slopes where runs give only forces or Berry phases, impose symmetry and sum rules, find the modes, and apply Gonze and Lee's formulas."}, "notes": ["Our DFT code calculated the response to a field and the vibrations at Γ by perturbation theory in PBE0, for the relaxed crystal."], "caution": "Some of these results are doubtful; see the notes after them.", "structure": {"cell": {"a": 3.525, "c": 6.496}, "sites": [["Pt", "1a", 0, 0, 0], ["S", "2d", "1/3", "2/3", 0.1886]], "relaxed_in": "PBE0", "starting_structure": "a measured one from the Crystallography Open Database"}, "values": {"electronic_permittivity": 8.03, "static_permittivity": 8.8, "refractive_index": 2.833, "birefringence": 1.475, "lowest_optical_vibration_at_Γ_in_cm⁻¹": 324, "highest_vibration_at_Γ_without_the_longitudinal_shift_in_cm⁻¹": 348, "highest_vibration_at_Γ_with_the_longitudinal_shift_in_cm⁻¹": 352}, "notes_on_the_results": {"notes": ["Electronic permittivity ε∞, with the ions held: 10.49 in the plane of a and b and 3.11 along c, with a mean of 8.03. Well below the gap and above the vibrations, the mean gives a refractive index of 2.833, and the birefringence is 1.475, with the lower index for a field along c.", "Born charges in e, as means over directions: Pt +1.95 (principal values −0.02, +2.93 and +2.93), S −0.97 (principal values −1.47, −1.47 and +0.01).", "Static permittivity, with the ions free and the cell held: 11.6 in the plane of a and b and 3.11 along c, with a mean of 8.77. Of the 0.75 that the ions add to the mean, 0.75 comes from the vibration at 335 cm⁻¹ (kinetic energy 75% S and 25% Pt). The polar vibrations' mean frequency, weighted by what each adds and taken over inverse squares, is 335 cm⁻¹.", "Optical vibrations at Γ, without the longitudinal shift, in cm⁻¹: 324 (×2), 335* (×2), 348, 348*. Those marked * are infrared-active. The lowest one's kinetic energy is 100% S, and the highest one's 75% S and 25% Pt. With the field that a long polar wave brings, the highest frequency in any direction is 352 cm⁻¹."], "on_the_method": {"caveats": ["Its layers, chains or molecules are all but unbound in this functional, so its volume probably depends on where the relaxation stopped."]}}, "run_times": {"this_calculation": ["Our DFT code, PBE0 DFPT Γ-point phonons with their ground state (3 atoms, 243 k-points): 82 s on 16 vCPUs (Intel Xeon).", "Our DFT code, PBE0 single point (3 atoms, 75 k-points): 4 s on 16 vCPUs (AMD EPYC).", "Our DFT code, PBE0 DFPT permittivity and Born charges with their ground state, 2 runs (3 atoms): 19 s (75 k-points) and 75 s (288 k-points) on 16 vCPUs (AMD EPYC).", "Together these used 48 vCPU-minutes."]}}